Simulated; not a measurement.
{"formula": "Bi25GaO39", "space_group": "P1", "property": "point defect", "of": {"defect": "Bi on Ga's site"}, "method": {"name": "HSE06 supercell at one k-point, with the atoms held where r²SCAN left them after a search in PBEsol, and corrected for its size", "program": "VASP 6.6.1, with our DFT code for the band gap and the permittivities, and pydefect 0.10.1 for the correction"}, "notes": ["Charges from +2 to 0 were calculated, in a supercell of 130 atoms whose images lie 10.2 Å apart. There, at one mean-value k-point, away from Γ, VASP relaxed twelve defect structures with PBEsol, and then, with r²SCAN, the best at each charge that the defect held. A relaxation stops, often at its first step in the second functional, once it is predicted to gain under 4 meV more in the first or 8 meV in the second, and that gain is counted. One that runs out of steps may have up to 50 meV left. The size correction (after Kumagai and Oba) uses a static permittivity of 38 to 48 by axis.", "But for a few atoms, the crystal's cell is nearly 2 copies of a smaller one. The smaller cell's bands and phonon branches are folded into this one's zone, so a gap may be direct, or a state or mode lie at Γ, only by that folding.", "Only the nearest neighbours are listed, so longer bonds may be left out.", "The remaining notes are on the crystal's structure and ground state.", "With spin–orbit coupling a gap in r²SCAN is usually too narrow, so it needn't be nearer the real one than the gap without."], "caution": "Some of these results are doubtful; see the notes after them.", "structure": {"cell": {"a": 8.879, "b": 8.917, "c": 14.404, "alpha": 90.49, "beta": 90.35, "gamma": 109.78}, "sites": [["Bi", "1a", 0, 0, 0], ["Bi", "1a", -0.0093, 0.3274, 0.5182], ["Bi", "1a", 0.0312, 0.6745, 0.6737], ["Bi", "1a", 0.094, 0.6238, 0.9245], ["Bi", "1a", 0.1637, 0.8296, 0.1884], ["Bi", "1a", 0.2048, 0.1954, 0.3286], ["Bi", "1a", 0.2458, 0.0747, 0.5759], ["Bi", "1a", 0.2575, 0.734, 0.435], ["Bi", "1a", 0.2844, 0.4213, 0.7579], ["Bi", "1a", 0.3459, 0.0473, 0.8391], ["Bi", "1a", 0.3502, 0.3806, 0.0089], ["Bi", "1a", 0.4443, 0.594, 0.237], ["Bi", "1a", 0.4908, 0.8289, 0.6709], ["Bi", "1a", 0.4948, 0.4823, 0.5016], ["Bi", "1a", 0.5032, 0.8379, 0.0175], ["Bi", "1a", 0.5411, 0.1866, 0.167], ["Bi", "1a", 0.593, 0.1214, 0.4161], ["Bi", "1a", 0.6543, 0.3284, 0.6891], ["Bi", "1a", 0.7102, 0.6765, 0.8521], ["Bi", "1a", 0.7547, 0.257, 0.9379], ["Bi", "1a", 0.7982, 0.9295, 0.247], ["Bi", "1a", 0.8206, 0.867, 0.5095], ["Bi", "1a", 0.8438, 0.5477, 0.3373], ["Bi", "1a", 0.9154, 0.0828, 0.7451], ["Bi", "1a", 0.9961, 0.3606, 0.1574], ["Ga", "1a", 0.7668, 0.6047, 0.0902], ["O", "1a", 0.0086, 0.1058, 0.2107], ["O", "1a", 0.0166, 0.6088, 0.4567], ["O", "1a", 0.09, 0.3192, 0.0326], ["O", "1a", 0.1558, 1.0021, 0.7067], ["O", "1a", 0.1846, 0.6669, 0.7815], ["O", "1a", 0.1971, 0.1494, 0.9042], ["O", "1a", 0.211, 0.6635, 0.2725], ["O", "1a", 0.2583, 0.7239, 0.5929], ["O", "1a", 0.2652, 0.8326, 0.9738], ["O", "1a", 0.274, 0.3154, 0.5927], ["O", "1a", 0.2945, 0.357, 0.2209], ["O", "1a", 0.3094, 0.035, 0.2794], ["O", "1a", 0.3195, 0.5284, 0.4202], ["O", "1a", 0.3334, 0.5278, 0.9015], ["O", "1a", 0.3853, 0.6059, 0.0924], ["O", "1a", 0.4484, 0.2858, 0.4044], ["O", "1a", 0.4572, 0.2952, 0.7886], ["O", "1a", 0.4773, 0.9274, 0.148], ["O", "1a", 0.4813, 0.0995, 0.604], ["O", "1a", 0.4893, 0.5909, 0.7082], ["O", "1a", 0.52, 0.1123, 0.9623], ["O", "1a", 0.5749, 0.8025, 0.537], ["O", "1a", 0.652, 0.5077, 0.1947], ["O", "1a", 0.6656, 0.5053, 0.9823], ["O", "1a", 0.6897, 0.6434, 0.404], ["O", "1a", 0.688, 0.1842, 0.2799], ["O", "1a", 0.7022, 0.1613, 0.7723], ["O", "1a", 0.7578, 0.3299, 0.4711], ["O", "1a", 0.7689, 0.2241, 0.0926], ["O", "1a", 0.7829, 0.819, 0.0941], ["O", "1a", 0.7695, 0.8501, 0.7222], ["O", "1a", 0.8127, 0.5292, 0.7844], ["O", "1a", 0.8247, 0.0418, 0.919], ["O", "1a", 0.8202, 0.0214, 0.4028], ["O", "1a", 0.8837, 0.0989, 0.5922], ["O", "1a", 0.9582, 0.7959, 0.2854], ["O", "1a", 0.9575, 0.7942, 0.9038], ["O", "1a", 0.9662, 0.4203, 0.6475], ["O", "1a", 0.972, 0.5912, 0.0987]], "relaxed_in": "r²SCAN", "starting_structure": "a calculated one from the Materials Project"}, "values": {"host_band_gap_eV": 3.42, "stable_charges": [2, 1, 0], "further_charges_may_be_stable": true, "transition_levels": [{"charges": "+2/+1", "above_valence_band_eV": 1.33, "below_conduction_band_eV": 2.1}, {"charges": "+1/0", "above_valence_band_eV": 1.38, "below_conduction_band_eV": 2.04}]}, "ground_state": {"method": "r²SCAN", "program": "our DFT code", "energy_above_hull_meV_per_atom": 3, "magnetic_order": "none"}, "notes_on_the_results": {"notes": ["VASP then ran HSE06 on three of the defect's structures and on the perfect cell, with the atoms held. Those are the states that were stable in r²SCAN or might become so, and the hybrid hasn't tested any other charge. The valence-band top is the perfect cell's highest level, moved by r²SCAN's step from its k-point to the true top, and the gap of 3.4 eV is HSE06's by our DFT code. These values leave out spin–orbit coupling, which narrows the ground state's gap by 0.26 eV.", "As the Fermi level rises through the gap, the defect's charge goes from +2 to +1, then 0. (+2/+1) lies 1.33 eV above the valence-band top and 2.10 eV below the conduction-band bottom. (+1/0) lies 1.38 eV above the valence-band top and 2.04 eV below the conduction-band bottom. No negative state was found to be stable in the gap.", "Counting from the valence-band top, the study from r²SCAN's energies, in the same gap, has (+2/+1) at 1.27 eV; (+1/0) at 1.31 eV.", "At a charge of +2, it has 5 O at 2.05 to 2.35 Å, where Ga had 4 O at 1.86 Å, and lies 0.3 Å off the site, and one O atom has moved 0.8 Å towards the defect's site. At a charge of +1, with one unpaired electron and 90% of the atoms' spin on four O, it has 4 O at 2.14 Å, where Ga had 4 O at 1.86 Å. At a charge of 0, it has 4 O at 2.24 to 2.28 Å, where Ga had 4 O at 1.86 Å.", "No run was made at a negative charge, since the search stops where PBEsol shows no level of the defect's own for more electrons, so such a state isn't ruled out.", "The charge +1 is stable by only 0.02 eV, which is within this method's error, so it may not be stable at all. In such a compound of Bi, HSE06's gap may be too wide as well as too narrow, and the levels' depths err with it.", "The remaining notes are on the crystal's structure and ground state.", "The ground state's band edges weren't searched for again with spin–orbit coupling, so its gap with that may be too wide.", "Without spin–orbit coupling, a wide gap in r²SCAN of an oxide of Bi is typically within about 10% of the measured edge of absorption."], "on_the_method": {"known_error": "This sort of defect wasn't checked systematically, but donors' levels deeper than 0.1 eV were 0.3 eV from measured ones on average, and anion vacancies' 0.5 eV."}}, "run_times": {"this_property": ["Our DFT code, r²SCAN single point (65 atoms, 12 k-points): 31 s on 16 vCPUs (AMD EPYC).", "Our DFT code, HSE06 single point with band energies (65 atoms, 6 k-points, bands at 1 k-point): 9.2 min on 32 vCPUs (AMD EPYC).", "Our DFT code, r²SCAN single point with band energies (65 atoms, 18 k-points, bands at 4 k-points): 32 s on 16 vCPUs (AMD EPYC).", "Our DFT code, r²SCAN DFPT Γ-point phonons, permittivity and Born charges with their ground state (65 atoms, 18 k-points, further k-points of its own for the field's response): 2.3 h on 16 vCPUs (AMD EPYC).", "pydefect, finite-size charge corrections, 11 runs: 2 to 4 s each on 4 vCPUs (AMD EPYC), summing to 29 s.", "Its runs, timed or not, include those on the perfect crystal, and the semilocal search for the defect's structures."]}}